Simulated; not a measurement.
{"formula": "Sn2P2S6", "space_group": "Pc", "property": "relaxed structure and ground state", "method": {"name": "r²SCAN", "program": "VASP 6.6.1", "in_general": "The crystal is relaxed with density functional theory in VASP, a plane-wave PAW code, using r²SCAN, a meta-GGA functional, with spin. DFT starts from a learned potential's guess (PET-MAD or PET-OMat) where that lies near the starting structure, and from the starting structure too where the guess goes far. A few collinear magnetic orders are tried wherever a moment survives, and the relaxation keeps the starting symmetry unless such an order lowers it. All this is at 0 K, for perfectly ordered crystals, without zero-point energy, spin–orbit coupling, a Hubbard U or long-range dispersion forces. VASP gives the energies, forces and stresses, and our own optimiser moves the atoms and the cell, with the stress corrected for the finite cutoff."}, "notes": ["Its formula, as written here, counts as 2 formula units."], "structure": {"cell": {"a": 6.601, "b": 7.577, "c": 11.845, "beta": 123.87}, "sites": [["Sn", "2a", 0, 0.1049, 0], ["Sn", "2a", 0.4577, 0.3639, 0.5155], ["P", "2a", 0.078, 0.3633, 0.6413], ["P", "2a", 0.3276, 0.1444, 0.7711], ["S", "2a", 0.1008, 0.0517, 0.2506], ["S", "2a", 0.3093, 0.4501, 0.1519], ["S", "2a", 0.4865, 0.0687, 0.672], ["S", "2a", 0.5561, 0.2326, 0.9617], ["S", "2a", 0.8551, 0.2516, 0.456], ["S", "2a", 0.9035, 0.4526, 0.7265]], "relaxed_in": "r²SCAN", "starting_structure": "a measured one from the Crystallography Open Database", "before_relaxation": {"space_group": "Pc", "cell": {"a": 6.513, "b": 7.488, "c": 11.31, "beta": 124}, "sites": [["Sn", "2a", 0, 0.1144, 0], ["Sn", "2a", 0.4363, 0.3755, 0.5009], ["P", "2a", 0.0682, 0.3608, 0.6566], ["P", "2a", 0.322, 0.1447, 0.7904], ["S", "2a", 0.0979, 0.052, 0.278], ["S", "2a", 0.2975, 0.4483, 0.1672], ["S", "2a", 0.4813, 0.0633, 0.6877], ["S", "2a", 0.5606, 0.2437, 0.9879], ["S", "2a", 0.8361, 0.2511, 0.4628], ["S", "2a", 0.8992, 0.4462, 0.7518]]}}, "values": {"volume_Å3_per_atom": 24.59, "density_g_per_cm3": 3.32, "formation_energy_eV_per_atom": -0.418, "cohesive_energy_eV_per_atom": 3.5, "band_gap_eV": 2.38, "least_direct_gap_eV": 2.46, "magnetic_order": "none"}, "measured": ["Measured at an unlisted temperature: a = 6.513 Å, b = 7.488 Å, c = 11.310 Å and β = 124.00° (Zeitschrift für Naturforschung B 29, 312, 1974; COD 7222638). The relaxed volume is 7.6% larger. In the measured cell, the relaxed fractional coordinates put every atom within 0.30 Å of its measured place."], "notes_on_the_results": {"notes": ["Relaxed Sn₂P₂S₆ (its formula unit is taken as SnPS₃): space group Pc, 20 atoms in the primitive cell, 24.59 Å³ per atom, 3.32 g/cm³", "Neighbours: Sn1 has 5 S at 2.69 to 3.19 Å [1 more S at 3.46 Å]. Sn2 has 5 S (3 at 2.68 to 2.84 and 2 at 3.19 to 3.26 Å) [2 more S at 3.57 to 3.62 Å]. P1 and P2 have 3 S at 2.01 to 2.04 Å and 1 P at 2.24 Å. S1 and S6 have 1 P at 2.02 to 2.03 Å and 1 Sn at 2.68 to 2.69 Å (P–S–Sn 87 to 95°). S2, S4 and S5 have 1 P at 2.01 to 2.03 Å and 2 Sn (1 at 2.71 to 2.87 and 1 at 3.19 to 3.26 Å). S3 has 1 P at 2.04 Å and 2 Sn at 2.84 and 2.98 Å. The shortest Sn–P distance is 3.29 Å.", "The strongest bonds, judged by their lengths, form layers, and the shortest contact between those is Sn–S at 3.19 Å.", "DFT ends in this structure both from the starting structure and from a learned potential's guess.", "Formation energy: −0.418 eV per atom, from grey Sn (space group Fd-3m), black P (space group Cmce; measured enthalpies usually start from red P or else from white P, which lies higher) and orthorhombic S₈ (space group Fddd).", "Magnetism: no moments survive from a start with parallel spins.", "Band gap (r²SCAN): 2.38 eV, indirect, from a point near k = (0.06, 0.29, −0.07) to a point near k = (0.5, 0.21, −1). The least direct gap is 2.46 eV, at the zone-boundary point k = (0.5, 0, −1). Here k is in the reciprocal axes of the conventional cell."]}, "run_times": {"this_calculation": ["VASP, r²SCAN single point, 2 runs (20 atoms, 12 k-points, spin-polarised, light settings): 4.3 to 4.4 min each on 4 vCPUs (AMD EPYC).", "The learned potential PET-OMat, finite-difference Hessian to precondition DFT's relaxation, 3 runs (20 atoms): 10 to 19 s each on 4 vCPUs, summing to 46 s.", "VASP, r²SCAN relaxation, 3 runs (20 atoms): from 5.5 min (12 k-points, 4 steps) to 8.6 min (54 k-points, 3 steps) on 16 vCPUs, summing to 21 min.", "VASP, r²SCAN single point with band energies (20 atoms, 24 k-points, bands at 127 k-points): 19 min on 16 vCPUs (AMD EPYC).", "Together these used 11 vCPU-hours."]}}